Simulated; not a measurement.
{"formula": "Cs2Sn(NH2)6", "space_group": "P-3", "property": "point defect", "of": {"defect": "Cs vacancy"}, "method": {"name": "DD-RSH-CAM supercell at one k-point, with the atoms held where r²SCAN+rVV10 left them after a search in PBEsol, and corrected for its size", "program": "VASP 6.6.1, with our DFT code for the band gap and the permittivities, and pydefect 0.10.1 for the correction"}, "notes": ["Charges from +1 to −1 were calculated, in a supercell of 126 atoms whose images lie 11.9 Å apart. There, at one mean-value k-point, away from Γ, VASP relaxed five defect structures with PBEsol, and then, with r²SCAN+rVV10, the best at each charge that the defect held. A relaxation stops, often at its first step in the second functional, once it is predicted to gain under 4 meV more in the first or 8 meV in the second, and that gain is counted. One that runs out of steps may have up to 50 meV left. The size correction (after Kumagai and Oba) uses a static permittivity of 5.7 to 6.5 by axis.", "Only the nearest neighbours are listed, so longer bonds may be left out.", "The remaining notes are on the crystal's structure and ground state.", "The gap in r²SCAN+rVV10 is typically 20 to 30% too narrow, by our tests."], "caution": "Some of these results are doubtful; see the notes after them.", "structure": {"cell": {"a": 6.869, "c": 5.554}, "sites": [["Cs", "2d", "1/3", "2/3", 0.2402], ["Sn", "1a", 0, 0, 0], ["N", "6g", 0.1071, 0.3028, 0.7824], ["H", "6g", 0.0682, 0.2584, 0.6064], ["H", "6g", 0.1269, 0.7226, 0.7853]], "relaxed_in": "r²SCAN+rVV10", "starting_structure": "a calculated one from the Materials Project"}, "values": {"host_band_gap_eV": 5.96, "stable_charges": [0, -1], "further_charges_may_be_stable": true, "transition_levels": [{"charges": "0/-1", "above_valence_band_eV": 2.14, "below_conduction_band_eV": 3.82}]}, "ground_state": {"method": "r²SCAN+rVV10", "program": "our DFT code", "energy_above_hull_meV_per_atom": 0, "magnetic_order": "none"}, "notes_on_the_results": {"notes": ["VASP then ran DD-RSH-CAM on three of the defect's structures and on the perfect cell, with the atoms held. Those are the states that were stable in r²SCAN or might become so, and the hybrid hasn't tested any other charge. The valence-band top is the perfect cell's highest level, moved by r²SCAN's step from its k-point to the true top, and the gap of 6.0 eV is DD-RSH-CAM's by our DFT code. These values leave out spin–orbit coupling, which narrows the ground state's gap by 0.03 eV. DD-RSH-CAM's share of exact exchange falls from 100% at short range to 32% at long range, which is the inverse of the crystal's electronic permittivity, and is half way between at 0.4 Å.", "As the Fermi level rises through the gap, the defect's charge goes from 0 to −1. (0/−1) lies 2.14 eV above the valence-band top and 3.82 eV below the conduction-band bottom. No positive state was found to be stable in the gap (but no starting structure put a second hole into the first one's distortion).", "Counting from the valence-band top, the study from r²SCAN+rVV10's energies, in HSE06's gap of 4.2 eV, has (0/−1) at 1.61 eV. That puts (0/−1) 2.64 eV below HSE06's conduction-band bottom. That study's energy at a charge of 0 isn't plain r²SCAN's, whose self-interaction tends to spread a carrier. The trapped hole's energy is taken from its orbital, as calculated in the same structure without that carrier.", "At a charge of −1, its 15 nearest H (at first 2.95 to 3.45 Å away) move by up to 0.1 Å outwards and 0.4 Å inwards, and its 6 nearest N (at first 3.14 to 3.35 Å away) move about 0.05 Å outwards. At a charge of 0, with one unpaired electron and 90% of the atoms' spin on two N, one H atom nearby moves 1.7 Å towards the site, and then has 1 N at 1.02 Å, while one other H atom moves 1.7 Å.", "At a charge of 0, DD-RSH-CAM leaves a force of 0.8 eV/Å, net of any in the perfect cell, on an atom, so that state might gain up to some tenths of an eV by relaxing. With self-interaction taken out, the study in r²SCAN traps a hole 1.61 eV from the valence-band top, at a charge of 0. Methods can differ by half an eV or more on such a carrier, even on one structure."], "on_the_method": {"known_error": "This sort of defect wasn't checked systematically, but donors' levels deeper than 0.1 eV were 0.4 eV from measured ones on average, and anion vacancies' 0.2 eV."}}, "run_times": {"this_property": ["Our DFT code, r²SCAN DFPT permittivity and Born charges with their ground state (21 atoms, 4×4×4 k-mesh, further k-points of its own for the field's response): 15 s on 16 vCPUs (AMD EPYC).", "Our DFT code, RPA@r²SCAN dielectric matrix at one q-point with its ground state (21 atoms, 3 k-points, 947 empty bands, 150 eV screening cutoff): 15 s on 16 vCPUs (Intel Xeon).", "Our DFT code, DD-RSH-CAM single point (21 atoms, 36 k-points): 29 s on 16 vCPUs (Intel Xeon).", "Our DFT code, r²SCAN single point (21 atoms, 4×4×4 k-mesh): 10 s on 4 vCPUs (AMD EPYC).", "Our DFT code, r²SCAN single point (21 atoms, 180 k-points): 7 s on 16 vCPUs (AMD EPYC).", "Our DFT code, r²SCAN single point with band energies (21 atoms, 4×4×4 k-mesh, bands at 62 k-points): 8 s on 16 vCPUs (AMD EPYC).", "Our DFT code, r²SCAN single point with band energies (21 atoms, 4×4×4 k-mesh, bands at 3 k-points): 8 s on 4 vCPUs (AMD EPYC).", "Our DFT code, HSE06 single point (21 atoms, 36 k-points): 24 s on 16 vCPUs (AMD EPYC).", "Our DFT code, r²SCAN single point with band energies (21 atoms, 96 k-points, bands at 4 k-points): 12 s on 4 vCPUs (Intel Xeon).", "Our DFT code, r²SCAN DFPT Γ-point phonons, permittivity and Born charges with their ground state (21 atoms, 4×4×4 k-mesh, further k-points of its own for the field's response): 22 s on 16 vCPUs (AMD EPYC).", "pydefect, finite-size charge corrections, 15 runs: 1 to 3 s each on 4 vCPUs (AMD EPYC), summing to 39 s.", "Its runs, timed or not, include those on the perfect crystal, and the semilocal search for the defect's structures."]}}